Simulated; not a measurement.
{"formula": "KErSe2", "space_group": "R-3m", "property": "effective masses", "method": {"name": "r²SCAN+rVV10 without spin–orbit coupling or phonons, as the bare bands' conductivity masses, averaged over each edge's carriers at 300 K", "program": "Our DFT code and BoltzTraP2 26.3.1", "known_error": "We have no test with 4f electrons in the core, and in our tests against HSE06 with spin–orbit coupling, r²SCAN's mean masses were 8% off for the electrons of 12 semiconductors and 13% off for the holes of nine, which were mostly too light."}, "notes": ["A carrier's mass is the harmonic mean over directions.", "The distance to the next band is the least at one k-point, among the states within 0.1 eV of the edge.", "Real 4f levels, which are left out, can lie within the gap, and then take the place of a band edge.", "Spin–orbit coupling splits a degenerate valence top, and can make the holes' density-of-states mass lighter.", "Coordinates of k are in the reciprocal axes of the conventional cell.", "The remaining notes are on the crystal's structure and ground state.", "Er is calculated as trivalent, with its 4f electrons held in the core, so their moment and levels are left out. Its PAW file is pslibrary's, regenerated with an added f projector that was set by agreement with VASP.", "The gap in r²SCAN+rVV10 is usually too narrow, but the 4f levels that are left out, above all Pr's and Tb's, can really lie inside a wide gap, and make the real one narrower still."], "values": {"electron_mass_mₑ": 0.51, "electron_masses_by_direction_mₑ": {"in the ab plane": 0.44, "along c": 0.71}, "electron_density_of_states_mass_mₑ": 1.3, "effective_density_of_conduction_states_at_300_K_per_cm3": 3.9e+19, "conduction_bottom_at": "zone-boundary point k = (0, 0.5, 1)", "distance_to_the_next_conduction_band_eV": 2.39, "hole_mass_mₑ": 0.68, "hole_masses_by_direction_mₑ": {"in the ab plane": 0.49, "along c": 3.0}, "hole_density_of_states_mass_mₑ": 1.3, "effective_density_of_valence_states_at_300_K_per_cm3": 3.9e+19, "valence_top_at": "Γ", "distance_to_the_next_valence_band_eV": 0.0}, "structure": {"cell": {"a": 4.13, "c": 22.641}, "sites": [["K", "3a", 0, 0, 0], ["Er", "3b", 0, 0, 0.5], ["Se", "6c", 0, 0, 0.2353]], "relaxed_in": "r²SCAN+rVV10", "starting_structure": "a calculated one, made by putting other elements into a structure from the Materials Project or the Crystallography Open Database and relaxing it with the learned potential PET-OMat"}, "ground_state": {"method": "r²SCAN+rVV10", "program": "our DFT code", "energy_above_hull_meV_per_atom": 0, "magnetic_order_without_4f_moments": "none"}, "notes_on_the_results": {"notes": ["Two bands meet at the valence top, to within 5 meV."]}, "run_times": {"this_property": ["Our DFT code, r²SCAN+rVV10 single point with band energies, 6 runs (4 atoms, 100 k-points): from 9 s (bands at 58 k-points) to 18 s (bands at 252 k-points) on 4 vCPUs (Intel Xeon), summing to 88 s.", "BoltzTraP2, band interpolation and Boltzmann transport (4 atoms, 4 bands, 678 irreducible k-points): 58 s on 4 vCPUs (AMD EPYC).", "Together these used 9.7 vCPU-minutes."]}}